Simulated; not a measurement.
{"material": "monolayer WS₂ on Al(111)", "family": "contacts to monolayer semiconductors", "design": {"channel": "WS2", "contact": "Al", "face": null}, "system": "monolayer WS₂ on Al(111)", "channel": "WS₂", "contact": "Al", "contact_structure": "fcc", "contact_face": "(111)", "method": "One unstrained sheet on a slab of the contact, relaxed in r²SCAN+rVV10 by our DFT code, with 0.1 eV of Gaussian smearing, from a structure that the learned potential PET-MAD had chosen and relaxed. The free sheet's HSE06 band edges, with spin–orbit shifts from r²SCAN in VASP, are placed by the electrostatic potential at the sheet's innermost atoms. The values are the cells' weighted mean.", "check_against_measurements": {"summary": "Against published spectra of 18 monolayers on clean conductors (such as those of Bruix et al.), hole barriers were 0.20 eV off (root mean square, and 0.64 at worst), and the change from one channel to another 0.13 eV off, while three monolayer transistors' electron barriers (Xing et al. and Liu et al.) were 0.16 to 0.63 eV under the calculated ones. The change from one contact to another is much less sure: in those spectra it was 0.23 eV off, no better than predicting no change (0.20), and in devices, mostly of thicker flakes that were calculated as one sheet, it was 0.34 eV off against 0.42, a gain that rests on one laboratory's series, with only 5 of 14 large calculated changes measured at half their size or more. One more measured contact gave no result, as its relaxation didn't settle. A later comparison, with one spectrum each of MoSSe, WSSe, PtTe₂, phosphorene, arsenene and PbI₂ (such as that of Sakano et al.), was worse: their hole barriers were 0.38 eV off (0.73 for phosphorene), and a change of channel 0.41 eV, against 0.73 for predicting none. Beyond those, only the dichalcogenides of Mo and W, PtSe₂, InSe and GaSe were compared. The other properties, the metallic compounds and most of the other contacts weren't.", "properties": {"electron barrier": {"bar": "missed, with an error of 0.23 eV in a change of contact in spectra, against 0.20 for predicting no change, though it met the bar in devices and, over all the spectra, for a change of channel", "least_change_taken_as_resolved": "0.45 eV"}, "hole barrier": {"bar": "missed, with an error of 0.23 eV in a change of contact in spectra, against 0.20 for predicting no change, though it met the bar in devices and, over all the spectra, for a change of channel", "least_change_taken_as_resolved": "0.45 eV"}}, "failed": {"a barrier's change between two contacts, against spectra": "an error in a change of 0.23 eV, against a bar of 0.40 and 0.20 for predicting no change, though it beat that against devices"}}, "limits": "This is an ideal, clean and static contact to an undoped sheet, unlike a metal that is evaporated straight onto one. The free sheet's edges are moved rigidly, which leaves out the contact's screening of the gap and the mixing of their states. Barriers read from transistors can be far lower. Only pure Fe, Co and Ni have spin, and no charge density wave is looked for, though a contact's free top layer can relax into one. The sheet can shift one thin slab's work function by up to about 0.3 eV.", "definitions": "The electron barrier is the sheet's conduction edge less the Fermi level, and the hole barrier the Fermi level less its valence edge. The spacing is between the two facing planes of atoms. The work of separation parts the two without letting either relax.", "free_sheet": {"structure": "2H", "lattice_A": [3.17, 3.17], "ionisation_energy_eV": 5.89, "electron_affinity_eV": 3.823}, "values": {"electron_barrier_eV": 0.527, "hole_barrier_eV": 1.539, "work_function_of_slab_underside_eV": 4.156, "vacuum_level_change_on_adding_sheet_eV": 0.213, "rigid_work_of_separation_J_per_m2": 0.371, "spacing_between_outer_planes_A": 3.359}, "cells": [{"contact_thickness": "4 planes", "contact_strains": [-0.0089, -0.0089], "area_A2": 60.9, "weight": 0.5, "values": {"electron_barrier_eV": 0.445, "hole_barrier_eV": 1.622, "work_function_of_slab_underside_eV": 4.125, "vacuum_level_change_on_adding_sheet_eV": 0.158, "rigid_work_of_separation_J_per_m2": 0.366, "spacing_between_outer_planes_A": 3.35}, "largest_force_eV_per_A": 0.018, "structure_from_learned_potential": {"cell_A": [[-1.585, 8.235, 0.0], [-6.339, -5.49, 0.0], [0.0, 0.0, 27.09]], "symbols": ["W", "S", "S", "W", "S", "S", "W", "S", "S", "W", "S", "S", "W", "S", "S", "W", "S", "S", "W", "S", "S", "Al", "Al", "Al", "Al", "Al", "Al", "Al", "Al", "Al", "Al", "Al", "Al", "Al", "Al", "Al", "Al", "Al", "Al", "Al", "Al", "Al", "Al", "Al", "Al", "Al", "Al", "Al", "Al", "Al", "Al", "Al", "Al", "Al", "Al", "Al", "Al"], "positions_A": [[-9.541, -0.542, 18.52], [-9.538, 1.291, 20.086], [-9.545, 1.276, 16.947], [-11.119, 2.204, 18.512], [-11.119, 4.032, 20.087], [-11.101, 4.03, 16.948], [-7.952, 2.201, 18.517], [-7.947, 4.031, 20.088], [-7.948, 4.03, 16.962], [-9.531, 4.947, 18.522], [-9.535, 6.781, 20.09], [-9.535, 6.78, 16.968], [-4.776, 2.205, 18.517], [-4.786, 4.035, 20.088], [-4.788, 4.035, 16.959], [-6.368, 4.954, 18.518], [-6.364, 6.783, 20.086], [-6.37, 6.796, 16.947], [-7.95, 7.701, 18.521], [-7.949, 9.53, 20.088], [-7.944, 9.529, 16.959], [-1.063, 5.494, 13.948], [-3.168, 3.667, 13.942], [-0.525, 2.749, 13.946], [-5.322, 1.803, 13.986], [-2.694, 0.946, 14.138], [-0.011, 0.047, 13.969], [-4.754, -0.962, 14.176], [-3.663, 6.451, 14.144], [-5.766, 4.562, 13.996], [-6.867, 1.525, 11.658], [-2.641, 5.185, 11.658], [-6.339, -1.22, 11.658], [-4.754, 3.355, 11.658], [-2.113, 2.44, 11.658], [-5.811, -3.965, 11.658], [-4.226, 0.61, 11.658], [-1.585, -0.305, 11.658], [-3.698, -2.135, 11.658], [-6.339, 3.05, 9.336], [-2.113, 6.71, 9.336], [-5.811, 0.305, 9.336], [-4.226, 4.88, 9.336], [-1.585, 3.965, 9.336], [-5.283, -2.44, 9.336], [-3.698, 2.135, 9.336], [-1.056, 1.22, 9.336], [-3.17, -0.61, 9.336], [-4.226, -3.66, 7.0], [-6.339, -5.49, 7.0], [-5.283, 1.83, 7.0], [-2.113, -1.83, 7.0], [-1.056, 5.49, 7.0], [-4.754, -0.915, 7.0], [-3.17, 3.66, 7.0], [-0.528, 2.745, 7.0], [-2.641, 0.915, 7.0]]}, "structure_after_dft": {"cell_A": [[-1.585, 8.235, 0.0], [-6.339, -5.49, 0.0], [0.0, 0.0, 27.09]], "symbols": ["W", "S", "S", "W", "S", "S", "W", "S", "S", "W", "S", "S", "W", "S", "S", "W", "S", "S", "W", "S", "S", "Al", "Al", "Al", "Al", "Al", "Al", "Al", "Al", "Al", "Al", "Al", "Al", "Al", "Al", "Al", "Al", "Al", "Al", "Al", "Al", "Al", "Al", "Al", "Al", "Al", "Al", "Al", "Al", "Al", "Al", "Al", "Al", "Al", "Al", "Al", "Al"], "positions_A": [[-9.538, -0.542, 18.749], [-9.536, 1.288, 20.311], [-9.54, 1.286, 17.181], [-11.121, 2.204, 18.749], [-11.121, 4.034, 20.311], [-11.117, 4.032, 17.181], [-7.952, 2.203, 18.748], [-7.951, 4.033, 20.311], [-7.951, 4.034, 17.181], [-9.535, 4.948, 18.749], [-9.536, 6.779, 20.312], [-9.537, 6.779, 17.183], [-4.782, 2.204, 18.748], [-4.783, 4.033, 20.311], [-4.783, 4.033, 17.182], [-6.367, 4.949, 18.748], [-6.367, 6.779, 20.311], [-6.367, 6.783, 17.181], [-7.952, 7.695, 18.749], [-7.952, 9.525, 20.311], [-7.952, 9.524, 17.181], [-1.056, 5.488, 13.818], [-3.17, 3.662, 13.818], [-0.53, 2.745, 13.818], [-5.284, 1.829, 13.823], [-2.645, 0.917, 13.85], [-0.001, 0.001, 13.82], [-4.754, -0.918, 13.857], [-3.695, 6.407, 13.854], [-5.811, 4.575, 13.824], [-6.867, 1.525, 11.512], [-2.641, 5.185, 11.512], [-6.339, -1.22, 11.512], [-4.754, 3.355, 11.512], [-2.113, 2.44, 11.512], [-5.811, -3.965, 11.512], [-4.226, 0.61, 11.512], [-1.585, -0.305, 11.512], [-3.698, -2.135, 11.512], [-6.339, 3.05, 9.222], [-2.113, 6.71, 9.222], [-5.811, 0.305, 9.222], [-4.226, 4.88, 9.222], [-1.585, 3.965, 9.222], [-5.283, -2.44, 9.222], [-3.698, 2.135, 9.222], [-1.056, 1.22, 9.222], [-3.17, -0.61, 9.222], [-4.226, -3.66, 6.907], [-6.339, -5.49, 6.907], [-5.283, 1.83, 6.907], [-2.113, -1.83, 6.907], [-1.056, 5.49, 6.907], [-4.754, -0.915, 6.907], [-3.17, 3.66, 6.907], [-0.528, 2.745, 6.907], [-2.641, 0.915, 6.907]]}}, {"contact_thickness": "5 planes", "contact_strains": [-0.0089, -0.0089], "area_A2": 60.9, "weight": 0.5, "values": {"electron_barrier_eV": 0.61, "hole_barrier_eV": 1.456, "work_function_of_slab_underside_eV": 4.188, "vacuum_level_change_on_adding_sheet_eV": 0.269, "rigid_work_of_separation_J_per_m2": 0.376, "spacing_between_outer_planes_A": 3.368}, "largest_force_eV_per_A": 0.038, "structure_from_learned_potential": {"cell_A": [[-1.585, 8.235, 0.0], [-6.339, -5.49, 0.0], [0.0, 0.0, 29.417]], "symbols": ["W", "S", "S", "W", "S", "S", "W", "S", "S", "W", "S", "S", "W", "S", "S", "W", "S", "S", "W", "S", "S", "Al", "Al", "Al", "Al", "Al", "Al", "Al", "Al", "Al", "Al", "Al", "Al", "Al", "Al", "Al", "Al", "Al", "Al", "Al", "Al", "Al", "Al", "Al", "Al", "Al", "Al", "Al", "Al", "Al", "Al", "Al", "Al", "Al", "Al", "Al", "Al", "Al", "Al", "Al", "Al", "Al", "Al", "Al", "Al", "Al"], "positions_A": [[-10.068, -1.495, 20.845], [-10.064, 0.334, 22.414], [-10.071, 0.347, 19.275], [-11.65, 1.252, 20.849], [-11.65, 3.081, 22.415], [-11.646, 3.079, 19.288], [-8.481, 1.245, 20.839], [-8.48, 3.072, 22.414], [-8.463, 3.072, 19.276], [-10.062, 3.99, 20.844], [-10.07, 5.82, 22.415], [-10.072, 5.821, 19.287], [-5.314, 1.242, 20.845], [-5.308, 3.072, 22.416], [-5.309, 3.07, 19.289], [-6.892, 3.987, 20.849], [-6.897, 5.821, 22.417], [-6.896, 5.82, 19.296], [-8.487, 6.733, 20.848], [-8.484, 8.566, 22.413], [-8.491, 8.551, 19.274], [-1.02, 5.533, 16.481], [-3.127, 3.649, 16.312], [-0.53, 2.75, 16.264], [-5.294, 1.88, 16.298], [-2.68, 0.888, 16.3], [-0.054, 0.027, 16.472], [-4.762, -0.909, 16.267], [-3.698, 6.357, 16.487], [-5.814, 4.581, 16.265], [-6.867, 1.525, 13.984], [-2.641, 5.185, 13.984], [-6.339, -1.22, 13.984], [-4.754, 3.355, 13.984], [-2.113, 2.44, 13.984], [-5.811, -3.965, 13.984], [-4.226, 0.61, 13.984], [-1.585, -0.305, 13.984], [-3.698, -2.135, 13.984], [-6.339, 3.05, 11.662], [-2.113, 6.71, 11.662], [-5.811, 0.305, 11.662], [-4.226, 4.88, 11.662], [-1.585, 3.965, 11.662], [-5.283, -2.44, 11.662], [-3.698, 2.135, 11.662], [-1.056, 1.22, 11.662], [-3.17, -0.61, 11.662], [-4.226, -3.66, 9.338], [-6.339, -5.49, 9.338], [-5.283, 1.83, 9.338], [-2.113, -1.83, 9.338], [-1.056, 5.49, 9.338], [-4.754, -0.915, 9.338], [-3.17, 3.66, 9.338], [-0.528, 2.745, 9.338], [-2.641, 0.915, 9.338], [-3.698, -2.135, 7.0], [-5.811, -3.965, 7.0], [-4.754, 3.355, 7.0], [-1.585, -0.305, 7.0], [-6.867, 1.525, 7.0], [-4.226, 0.61, 7.0], [-2.641, 5.185, 7.0], [-6.339, -1.22, 7.0], [-2.113, 2.44, 7.0]]}, "structure_after_dft": {"cell_A": [[-1.585, 8.235, 0.0], [-6.339, -5.49, 0.0], [0.0, 0.0, 29.417]], "symbols": ["W", "S", "S", "W", "S", "S", "W", "S", "S", "W", "S", "S", "W", "S", "S", "W", "S", "S", "W", "S", "S", "Al", "Al", "Al", "Al", "Al", "Al", "Al", "Al", "Al", "Al", "Al", "Al", "Al", "Al", "Al", "Al", "Al", "Al", "Al", "Al", "Al", "Al", "Al", "Al", "Al", "Al", "Al", "Al", "Al", "Al", "Al", "Al", "Al", "Al", "Al", "Al", "Al", "Al", "Al", "Al", "Al", "Al", "Al", "Al", "Al"], "positions_A": [[-10.068, -1.5, 21.15], [-10.067, 0.329, 22.714], [-10.068, 0.332, 19.585], [-11.653, 1.245, 21.152], [-11.652, 3.075, 22.714], [-11.654, 3.073, 19.585], [-8.483, 1.244, 21.152], [-8.482, 3.074, 22.714], [-8.48, 3.073, 19.585], [-10.067, 3.988, 21.15], [-10.068, 5.818, 22.714], [-10.068, 5.818, 19.585], [-5.314, 1.244, 21.15], [-5.312, 3.074, 22.714], [-5.313, 3.074, 19.585], [-6.897, 3.988, 21.152], [-6.898, 5.819, 22.715], [-6.898, 5.818, 19.586], [-8.484, 6.733, 21.152], [-8.483, 8.563, 22.714], [-8.485, 8.562, 19.584], [-1.05, 5.493, 16.244], [-3.169, 3.663, 16.209], [-0.526, 2.751, 16.207], [-5.28, 1.829, 16.209], [-2.636, 0.922, 16.201], [-0.001, 0.003, 16.237], [-4.747, -0.913, 16.208], [-3.697, 6.404, 16.235], [-5.812, 4.574, 16.205], [-6.867, 1.525, 13.862], [-2.641, 5.185, 13.862], [-6.339, -1.22, 13.862], [-4.754, 3.355, 13.862], [-2.113, 2.44, 13.862], [-5.811, -3.965, 13.862], [-4.226, 0.61, 13.862], [-1.585, -0.305, 13.862], [-3.698, -2.135, 13.862], [-6.339, 3.05, 11.522], [-2.113, 6.71, 11.522], [-5.811, 0.305, 11.522], [-4.226, 4.88, 11.522], [-1.585, 3.965, 11.522], [-5.283, -2.44, 11.522], [-3.698, 2.135, 11.522], [-1.056, 1.22, 11.522], [-3.17, -0.61, 11.522], [-4.226, -3.66, 9.177], [-6.339, -5.49, 9.177], [-5.283, 1.83, 9.177], [-2.113, -1.83, 9.177], [-1.056, 5.49, 9.177], [-4.754, -0.915, 9.177], [-3.17, 3.66, 9.177], [-0.528, 2.745, 9.177], [-2.641, 0.915, 9.177], [-3.698, -2.135, 6.825], [-5.811, -3.965, 6.825], [-4.754, 3.355, 6.825], [-1.585, -0.305, 6.825], [-6.867, 1.525, 6.825], [-4.226, 0.61, 6.825], [-2.641, 5.185, 6.825], [-6.339, -1.22, 6.825], [-2.113, 2.44, 6.825]]}}], "run_times": ["starting structure from the learned potential PET-MAD, 2 runs (57 to 66 atoms): 44 to 53 s each on 16 vCPUs (AMD EPYC).", "r²SCAN+rVV10 relaxation in our DFT code, 2 runs (57 to 66 atoms): 213 to 309 s each on 16 vCPUs (AMD EPYC, Intel Xeon).", "r²SCAN+rVV10 single point in our DFT code, 2 runs (57 to 66 atoms): 109 to 144 s each on 16 vCPUs (Intel Xeon).", "r²SCAN+rVV10 single points on the whole and its two parts in our DFT code, 2 runs (57 to 66 atoms): 45 to 90 s each on 16 vCPUs (AMD EPYC, Intel Xeon)."]}